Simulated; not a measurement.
{"formula": "Bi2Te3", "space_group": "R-3c", "property": "refractive index and optical absorption", "method": {"name": "r²SCAN with spin–orbit coupling, by independent particles, with the shift that would give HSE06's gap without the coupling, and without excitons, local fields or phonons", "program": "dft", "known_error": "In our tests it missed 15 measured gaps of compounds of Tl, Pb or Bi by 0.4 eV on average, mostly too low, and eight refractive indices were 4% too high."}, "notes": ["Each transition is smeared by 0.1 eV, which limits how well an onset is placed.", "The remaining notes are on the crystal's structure and ground state.", "The ground state's two gaps alone don't show whether spin–orbit coupling has inverted the bands.", "Without spin–orbit coupling, the gap in r²SCAN+rVV10 of a compound of Pb, Bi or Po can be far wider than the real one, as it is in PbTe and Bi₂Te₃.", "With spin–orbit coupling a gap in r²SCAN+rVV10 is usually too narrow, unless the bands are inverted, so it needn't be nearer the real one than the gap without."], "structure": {"cell": {"a": 7.856, "c": 21.165}, "sites": [["Bi", "12c", 0, 0, 0.1538], ["Te", "18e", 0.3039, 0, 0.25]], "relaxed_in": "r²SCAN+rVV10", "starting_structure": "a calculated one from the Alexandria database"}, "values": {"refractive_index_at_long_wavelengths": 5.39, "electronic_permittivity": 29.1, "refractive_index_at_589_nm": 3.59, "refractive_index_at_589_nm_by_polarisation": {"across c": 3.7, "along c": 3.4}, "birefringence_at_long_wavelengths": 0.096, "birefringence_at_589_nm": 0.297, "abbe_number": null, "onset_of_direct_absorption_at_1_per_μm_eV": 0.54, "onset_above_band_gap_eV": 0.09, "onset_of_direct_absorption_at_10_per_μm_eV": 1.03, "direct_absorption_at_589_nm_per_μm": 77, "efficiency_of_an_ideal_solar_cell_0.5_μm_thick_by_direct_absorption_percent": 11.4}, "measured": ["Measured on Bi2Te3 (R-3m): electronic permittivity 50 (along c).", "Measured on Bi2Te3 (phase not stated): electronic permittivity 85 (in the basal plane, 15 K, infrared reflectance).", "Measured on Bi2Te3 (R-3m): electronic permittivity 50 (single crystal, along c, infrared optics).", "Measured on Bi2Te3 (phase not stated): refractive index 9.2 (mean over infrared transmission region).", "Measured on Bi2Te3 (phase not stated): refractive index 9.2 (single crystal, in the basal plane, over 8-14 um wavelength).", "Measured on Bi2Te3 (R-3m): refractive index 9 (at 15000 nm).", "Measured on Bi2Te3 (R-3m): refractive index 9.2.", "Measured on Bi2Te3 (R-3m): refractive index 9.2 (single crystal, at 11000 nm, 118 K, infrared)."], "ground_state": {"method": "r²SCAN+rVV10", "program": "dft", "energy_above_hull_meV_per_atom": 110, "magnetic_order": "none"}, "notes_on_the_results": {"notes": ["Every transition is moved up by 0.21 eV, which without the coupling would make the least direct gap 1.08 eV, as in HSE06. The coupling narrows r²SCAN's least direct gap by 0.56 eV, to 0.31 eV, which the shift makes 0.53 eV. It narrows r²SCAN's band gap by 0.38 eV, and the same change turns the 0.82 eV in HSE06 into 0.44 eV.", "The polarisations' onsets lie close together: their spread, from where one reaches 1 per μm to where all do, is 0.02 eV.", "Up to 8 eV, the mean ε₂, smoothed by 0.1 eV, has a peak of 43 at 1.5 eV.", "Light of 589 nm lies above the direct gap, so the index there is the real part of a complex one, which we haven't tested and which can change fast with the wavelength. The mean index doesn't rise from 656 nm to 486, where it is 3.80 and 2.70, so it has no Abbe number.", "Sunlight (AM1.5G) offers 66.8 mA/cm² above the band gap of 0.44 eV, of which a film 500 nm thick on a mirror, with no reflection at its front, absorbs 64.9 by direct transitions. With only the radiative loss of a perfect absorber with that gap, a film's efficiency would be 11.4%.", "Without the coupling, by the same functional and shift, absorption would reach 1 per μm at 1.14 eV, which is 0.32 eV above its band gap of 0.82 eV; at 589 nm the absorption would be 87 per μm and the index 5.12; a film's efficiency would be 20.8%.", "HSE06's own gap with the coupling is 0.32 eV, where this spectrum takes 0.44.", "The remaining notes are on the crystal's structure and ground state.", "The crystal lies 110 meV per atom above another structure of this formula, a measured one (COD 9012064) in space group R-3m."]}, "run_times": {"this_property": ["r²SCAN single point, 2 runs (10 atoms): 6 s (3×3×3 k-mesh) and 8 s (100 k-points) on 4 vCPUs (AMD EPYC).", "r²SCAN single point with band energies (10 atoms, 4×4×4 k-mesh, bands at 61 k-points): 10 s on 16 vCPUs (AMD EPYC).", "r²SCAN single point with band energies, 3 runs (10 atoms, 4×4×4 k-mesh): from 19 s (bands at 27 k-points) to 43 s (bands at 45 k-points) on 4 vCPUs, summing to 82 s.", "HSE06 single point with band energies (10 atoms, 50 k-points, bands at 6 k-points): 42 s on 16 vCPUs (AMD EPYC).", "r²SCAN+SOC single point with band energies (10 atoms, 50 k-points, with a search for the band edges over many further k-points): 13 s on 16 vCPUs (AMD EPYC).", "r²SCAN+SOC ground state and band symmetries (10 atoms, 4×4×4 k-mesh): 40 s on 16 vCPUs (AMD EPYC).", "r²SCAN+SOC single point with independent-particle optics (10 atoms, 4×4×4 k-mesh, 12×12×12 k-mesh for the optics, 284 bands): 5.9 min on 16 vCPUs (AMD EPYC).", "r²SCAN single point with independent-particle optics (10 atoms, 4×4×4 k-mesh, 12×12×12 k-mesh for the optics, 142 bands): 47 s on 16 vCPUs (AMD EPYC).", "r²SCAN single point with independent-particle optics (10 atoms, 108 k-points, 142 bands, k·p interpolation between the k-points): 69 s on 4 vCPUs (AMD EPYC).", "Together these used 2.4 vCPU-hours."]}}